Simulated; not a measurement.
{"formula": "BiCoSeO6", "space_group": "P-31c", "property": "lattice thermal conductivity", "of": {"temperature_K": 300}, "method": {"name": "the phonons' Boltzmann equation with three-phonon, four-phonon and isotope scattering, and wave-like tunnelling between branches, on forces from r²SCAN+U", "program": "The DFT code, phono3py 4.13 and FourPhonon 1.3, with our own scripts for the force constants", "known_error": "In our test of r²SCAN near 300 K on 44 crystals that are bonded in three dimensions, it lay typically 13% above single crystals' measured values and 50% above polycrystals', and one in ten was off by a factor of 2."}, "notes": ["The crystal is taken as perfectly ordered, and any mixing of its elements on one kind of site, as in a solid solution, would usually lower the conductivity, and greatly if their masses differ widely.", "The conductivity is a mean over directions, for the perfect lattice as it is at 0 K, whether or not that survives to this temperature.", "The force constants were fitted to the forces in 78 randomly displaced supercells, with Born charges found by perturbation theory with r²SCAN+U.", "The strongest bonds set the cubic forces' share, which says little of a loosely held atom.", "The carriers' medians are weighted by the heat that each mode carries, and that of the free path needn't be the product of the other two. These medians follow whichever modes still carry the heat, so more scattering can raise them.", "Branches are counted from the lowest at each wavevector.", "The phonons' mesh has 405 wavevectors, and a listed mode's share of the heat is that of all its equivalent wavevectors together. The modes nearest Γ also stand for the longer waves that the mesh misses, so their shares, and those of the lowest frequencies, depend on the mesh.", "Tunnelling between branches is in the conductivity, and is left out of the shares of the heat and of the medians.", "Wavevectors q are in the reciprocal axes of the conventional cell.", "The vibrations are calculated without spin–orbit coupling, which can shift them with such heavy atoms.", "The remaining notes are on the crystal's structure and ground state.", "In a compound of low-spin Fe, Co or Ni without moments, the gap in r²SCAN+U can be too wide as well as too narrow.", "With spin–orbit coupling a gap in r²SCAN+U is usually too narrow, so it needn't be nearer the real one than the gap without."], "values": {"conductivity_W_per_m_K": 7.7, "conductivity_by_axis_W_per_m_K": {"a": 8.7, "b": 8.7, "c": 5.8}, "isotopically_pure_conductivity_W_per_m_K": 7.8, "conductivity_in_100_nm_grains_W_per_m_K": 5.9, "conductivity_by_axis_within_one_100_nm_grain_W_per_m_K": {"a": 6.7, "b": 6.7, "c": 4.2}, "frequency_below_which_heat_is_carried_in_100_nm_grains_cm-1": {"50%": 121, "90%": 361}, "percent_of_heat_by_the_lowest_three_branches_in_100_nm_grains": 32, "lattice_thermal_diffusivity_mm2_per_s": 3.0, "isochoric_heat_capacity_MJ_per_m3_K": 2.58, "heat_carriers": {"median_free_path_nm": 13, "median_speed_km_per_s": 2.5, "median_lifetime_ps": 8.9, "percent_of_heat_capacity_that_carries_half_the_heat": 4.3}, "frequency_below_which_heat_is_carried_cm-1": {"50%": 86, "90%": 349}, "percent_of_heat_by_frequency_cm-1": {"0 to 50": 22, "50 to 100": 31, "100 to 150": 12, "150 to 200": 8, "200 to 250": 7, "250 to 300": 5, "300 to 350": 5, "350 to 400": 5, "over 400": 5}, "percent_of_heat_by_branch": {"1": 15, "2": 14, "3": 15, "4": 2, "5": 6, "6": 3, "7 to 54": 45}, "modes_that_carry_the_most_heat": [{"branch": 3, "at": "q = (1/9, 0, 0)", "equivalent_wavevectors": 6, "frequency_cm-1": 56, "speed_km_per_s": 5.8, "lifetime_ps": 25, "percent_of_heat": 6.7}, {"branch": 2, "at": "q = (1/9, 0, 1/5)", "equivalent_wavevectors": 12, "frequency_cm-1": 36, "speed_km_per_s": 3.3, "lifetime_ps": 33, "percent_of_heat": 4.6}, {"branch": 1, "at": "q = (1/9, 0, 1/5)", "equivalent_wavevectors": 12, "frequency_cm-1": 35, "speed_km_per_s": 2.9, "lifetime_ps": 44, "percent_of_heat": 4.6}, {"branch": 3, "at": "q = (1/9, 0, 1/5)", "equivalent_wavevectors": 12, "frequency_cm-1": 65, "speed_km_per_s": 5.0, "lifetime_ps": 13, "percent_of_heat": 4.1}, {"branch": 2, "at": "q = (1/9, 0, 0)", "equivalent_wavevectors": 6, "frequency_cm-1": 34, "speed_km_per_s": 3.5, "lifetime_ps": 25, "percent_of_heat": 2.4}, {"branch": 3, "at": "q = (0, 0, 1/5)", "equivalent_wavevectors": 2, "frequency_cm-1": 37, "speed_km_per_s": 5.4, "lifetime_ps": 38, "percent_of_heat": 2.3}, {"branch": 1, "at": "q = (1/9, 0, 0)", "equivalent_wavevectors": 6, "frequency_cm-1": 24, "speed_km_per_s": 2.4, "lifetime_ps": 43, "percent_of_heat": 1.9}, {"branch": 5, "at": "q = (1/9, 0, 2/5)", "equivalent_wavevectors": 12, "frequency_cm-1": 83, "speed_km_per_s": 3.5, "lifetime_ps": 12, "percent_of_heat": 1.5}], "heat_capacity_weighted_anharmonic_linewidth_percent_of_frequency": 0.95, "cubic_forces_at_classical_thermal_displacements_percent_of_harmonic": 12, "four_phonon_percent_of_heat_carrying_phonons_scattering": 8, "tunnelling_percent_of_conductivity": 5}, "structure": {"cell": {"a": 4.902, "c": 10.017}, "sites": [["Bi", "2b", 0, 0, 0], ["Co", "2c", "1/3", "2/3", 0.25], ["Se", "2d", "2/3", "1/3", 0.25], ["O", "12i", 0.0131, 0.3821, 0.6477]], "relaxed_in": "r²SCAN+U (U = 2.3 eV on Co)", "starting_structure": "a guess, made by putting other elements into another crystal's structure, and relaxing or resizing it with learned potentials"}, "ground_state": {"method": "r²SCAN+U", "program": "dft", "energy_above_hull_meV_per_atom": 38, "magnetic_order": "none"}, "notes_on_the_results": {"notes": ["The conductivity would be 9% higher without four-phonon scattering, and 1% lower in the relaxation-time approximation.", "Our own correction for the longest sound waves, which phono3py's mesh samples poorly, gives 10% of the conductivity.", "The grains' walls are taken to scatter every phonon. The conductivity in grains includes 0.41 W/(m K) of tunnelling, which was calculated again with the walls' scattering added to the modes' widths. The values by axis within one grain include tunnelling.", "Tunnelling isn't calculated again for the mean values without four-phonon scattering and with one isotope of each element, but is held at 0.41 W/(m K).", "By the fitted force constants, the lowest optical mode at Γ is 76 cm⁻¹, moving the atoms mostly perpendicular to c, with 99% of its kinetic energy on Bi; and the lowest mode of the waves that double the cell, at M, is 52 cm⁻¹, moving the atoms mostly perpendicular to c, with 70% of its kinetic energy on Bi, 13% on O and 11% on Se. A mode can be low because its atoms are heavy, so these shares needn't show which atom is held most loosely.", "A separate calculation of its harmonic spectrum, by frozen waves, found no imaginary mode at its own wavevectors."]}, "run_times": {"this_property": ["Drawing of randomly displaced supercells: 1 s on 4 vCPUs (AMD EPYC).", "r²SCAN+U single point, 66 runs: from 9 s (72 atoms, 2×2×2 k-mesh) to 31 s (90 atoms, 6 k-points) on 16 vCPUs (AMD EPYC), summing to 17 min.", "r²SCAN+U single point, 16 runs (54 atoms): from 25 s (6 k-points) to 37 s (2×2×2 k-mesh) on 4 vCPUs (AMD EPYC), summing to 8.1 min.", "r²SCAN+U DFPT permittivity and Born charges with their ground state (18 atoms, 75 k-points, further k-points of its own for the field's response): 21 s on 16 vCPUs (AMD EPYC).", "phono3py and FourPhonon, phonon Boltzmann transport with three-phonon scattering and randomly sampled four-phonon processes, after a fit of force constants to given forces (18 atoms, 405 three-phonon q-points): 2.8 min on 16 vCPUs (AMD EPYC).", "Together these used 6.0 vCPU-hours."]}}